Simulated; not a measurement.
{"formula": "Mg4Ga15Al", "space_group": "P4/mmm", "property": "orbital make-up of the electronic states", "method": {"name": "r²SCAN, with Löwdin's projections of the states", "program": "our DFT code", "known_error": "In our tests on 61 crystals, our DFT code and VASP agreed within 0.05 eV on a centre and 1 point on a share nine times in ten, but another choice of orbitals often changes a share by 10 to 60% of itself, and typically moves a centre by 0.1 eV, or by 0.3 for an early metal's d and 0.7 for a metal's p."}, "notes": ["Our DFT code projects the states on free atoms' orbitals, made orthogonal by Löwdin's method, and our own script averages over energy, so counts and shares are approximate.", "A shell's centre is the mean energy of the middle 80% of its filled states, over all its element's atoms, and its marks are the means around their 10% and 90% points. Its count includes its share of the bonds, so a formally empty shell has one too.", "Energies are from the Fermi level, and states are counted down to −17 eV. A shell may have gaps between its marks, so its centre is a mean and needn't be a level. Weight in a distant band can pull a mark far out, and the centre too.", "Densities of states are of both spins, and are converged to about 5%, except beside narrow peaks and in dips. Those at the Fermi level are averaged over about 0.1 eV, so beside a steep edge they take in its tail.", "The rest of the states lies in shells that aren't named, such as most elements' outer s, or in no orbital, as between the atoms. Most metals' empty p shells aren't projected on, so their neighbours' counts and shares take in part of that weight."], "structure": {"cell": {"a": 4.158, "c": 20.461}, "sites": [["Mg", "2g", 0, 0, 0.1985], ["Mg", "2g", 0, 0, 0.3993], ["Ga", "1c", 0.5, 0.5, 0], ["Ga", "2e", 0, 0.5, 0.5], ["Ga", "2h", 0.5, 0.5, 0.1981], ["Ga", "2h", 0.5, 0.5, 0.3989], ["Ga", "4i", 0, 0.5, 0.0965], ["Ga", "4i", 0, 0.5, 0.2988], ["Al", "1a", 0, 0, 0]], "relaxed_in": "r²SCAN", "starting_structure": "a calculated one from the Alexandria database"}, "values": {"filled_shells": {"Ga 4s": {"electrons_per_atom": 1.3, "centre_eV": -5.63, "lower_mark_eV": -10.0, "upper_mark_eV": -1.2}, "Ga 4p": {"electrons_per_atom": 2.1, "centre_eV": -4.07, "lower_mark_eV": -8.9, "upper_mark_eV": -0.8}, "Al 3p": {"electrons_per_atom": 1.8, "centre_eV": -5.12, "lower_mark_eV": -10.0, "upper_mark_eV": -1.0}}, "states_at_the_fermi_level_per_eV_per_atom": 0.36, "mean_states_per_eV_per_atom_in_ranges_from_the_fermi_level": {"−1.5 to 0 eV": 0.34, "−0.3 to 0 eV": 0.32, "0 to 0.3 eV": 0.36, "0 to 1.5 eV": 0.37}, "shares_at_the_fermi_level_percent": {"Ga 4p": 61, "Ga 4s": 24, "Al 3p": 3, "the rest": 12}, "states_at_the_fermi_level_per_eV_per_atom_of_its_element": {"Ga 4s": 0.11, "Ga 4p": 0.29, "Al 3p": 0.23}}, "ground_state": {"method": "r²SCAN", "program": "our DFT code", "energy_above_hull_meV_per_atom": 88, "magnetic_order": "none"}, "notes_on_the_results": {"notes": ["Within 1.5 eV of the Fermi level the density of states, per eV and atom and averaged over about 0.1 eV, is highest (0.40) at +0.95 eV. Within 1.5 eV of the Fermi level it is lowest (0.31) at −0.10 eV."]}, "run_times": {"this_property": ["Our DFT code, r²SCAN single point with density of states (20 atoms, 243 k-points, 1,024-point k-mesh for the density of states): 47 s on 16 vCPUs (AMD EPYC)."]}}